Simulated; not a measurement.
{"series": "Loss of OtBu from Hf(OtBu)ₙCp₄₋ₙ as a radical, in the gas", "what_changes": "the number of OtBu ligands, n", "about": "These values are gathered from the members' own records, and the series may have further members that aren't given here. A pair of members is compared in the methods that have both. The methods disagree on it if two put it in opposite orders, each by more than any stated margin, and it's otherwise too close to tell if one is within that margin. Signs are counted likewise. A percentage is null where the mean size is within the margin. Agreement between methods doesn't show that they're right.", "quantities": [{"quantity": "the reaction's enthalpy at 298 K, in kJ/mol", "methods_and_checks": ["Single points, in Gaussian bases, on PBE0-D3(BJ) structures, with shared vibrational and spin–orbit terms. CCSD(T) is in a triple-zeta basis, with MP2's correction to quadruple zeta. A member may never have been made. The check that follows covers only the members that are marked as within it. On 30 measured transition metals' bond enthalpies (nearly all to F, Cl or methyl, and none of them to Zr or Hf), ωB97M-V is off by a mean of 18 kJ/mol (4.8%), and passes the marks that were set beforehand."], "members": [{"member": "HfCp2(OtBu)2", "ωB97M-V": 424.5, "PBE0-D3(BJ)": 401.8, "r²SCAN-D4": 399.7, "ωB97M(2)": 427.8}, {"member": "HfCp(OtBu)3", "ωB97M-V": 478.3, "PBE0-D3(BJ)": 456.5, "r²SCAN-D4": 452.5, "ωB97M(2)": 481.0}, {"member": "Hf(OtBu)4", "ωB97M-V": 503.2, "PBE0-D3(BJ)": 482.9, "r²SCAN-D4": 475.2, "ωB97M(2)": 504.0}], "agreement": {"margin": 4.0, "all methods": {"on_each_member's_sign": {"agree": 3, "disagree": 0}, "on_each_pair's_order": {"agree": 3, "disagree": 0}}, "PBE0-D3(BJ) against ωB97M-V": {"on_each_member's_sign": {"agree": 3, "disagree": 0}, "on_each_pair's_order": {"agree": 3, "disagree": 0}, "mean_difference": -21.6, "mean_absolute_difference_as_percent_of_the_mean_size": 4.6, "mean_absolute_difference_in_changes_between_members_as_percent_of_their_mean_size": 3.0}, "r²SCAN-D4 against ωB97M-V": {"on_each_member's_sign": {"agree": 3, "disagree": 0}, "on_each_pair's_order": {"agree": 3, "disagree": 0}, "mean_difference": -26.2, "mean_absolute_difference_as_percent_of_the_mean_size": 5.6, "mean_absolute_difference_in_changes_between_members_as_percent_of_their_mean_size": 4.1}, "ωB97M(2) against ωB97M-V": {"on_each_member's_sign": {"agree": 3, "disagree": 0}, "on_each_pair's_order": {"agree": 3, "disagree": 0}, "mean_difference": 2.27, "mean_absolute_difference_as_percent_of_the_mean_size": 0.5, "mean_absolute_difference_in_changes_between_members_as_percent_of_their_mean_size": 3.2}}}, {"quantity": "the length of the bond that breaks, in Å", "methods_and_checks": ["Relaxed in PBE0-D3(BJ), in the DFT code. On 33 measured gas-phase bond lengths, PBE0-D3(BJ) is off by a mean of 0.009 Å (0.5%), and passes the marks that were set beforehand."], "members": [{"member": "HfCp2(OtBu)2", "PBE0-D3(BJ)": 1.927}, {"member": "HfCp(OtBu)3", "PBE0-D3(BJ)": 1.92}, {"member": "Hf(OtBu)4", "PBE0-D3(BJ)": 1.918}]}]}